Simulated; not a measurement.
{"formula": "MgWO4", "space_group": "P2/c", "property": "the elastic constants, and the bulk, shear and Young's moduli", "method": {"name": "small strains, starting from the crystal as relaxed in LAK", "program": "VASP 6.6.1", "run_in": "LAK", "as_run": ["VASP strained the relaxed crystal, in LAK."], "in_general": "The cell is strained slightly along each independent direction, its atoms are relaxed, and the elastic constants are read from the stresses, in the ground state's own method and magnetic order. The moduli are Hill's means for a dense polycrystal at 0 K. They say how a perfect crystal gives at first, and nothing of when it yields or breaks. Our DFT code, VASP or ABINIT gives the forces and stresses, and our own scripts fit the constants to them. Outside our DFT code they also relax the atoms, and they correct VASP's stress for its cutoff."}, "notes": ["VASP strained the relaxed crystal, in LAK."], "caution": "Some of these results are doubtful; see the notes after them.", "values": {"bulk_modulus_in_GPa": 152, "shear_modulus_in_GPa": 63, "Young's_modulus_in_GPa": 166}, "structure": {"cell": {"a": 4.685, "b": 5.712, "c": 4.939, "beta": 90.44}, "sites": [["Mg", "2e", 0, 0.1713, 0.25], ["W", "2f", 0.5, 0.6848, 0.25], ["O", "4g", 0.2423, 0.1221, 0.5986], ["O", "4g", 0.2834, 0.3914, 0.0627]], "relaxed_in": "LAK", "starting_structure": "a measured one from the Crystallography Open Database"}, "notes_on_the_results": {"notes": ["Elastic constants in GPa (atoms relaxed under strains of about 1%, x along a and y in the plane of a and b): C₁₁ = 239, C₁₂ = 102, C₁₃ = 105, C₂₂ = 233, C₂₃ = 97.1, C₃₃ = 303, C₄₄ = 73.7, C₅₅ = 95.9, C₆₆ = 38.1, C₁₅ = 10.4, C₂₅ = −3.9, C₃₅ = 22.9, C₄₆ = −29.3.", "A polycrystal, by Hill's mean: bulk modulus 152 GPa, shear modulus 62.9 GPa, Young's modulus 166 GPa, Poisson's ratio 0.32. The crystal is so anisotropic that the mean is only a rough guide, since Reuss's and Voigt's bounds put the shear modulus between 52.9 and 72.9 GPa."]}, "run_times": {"this_calculation": ["The learned potential PET-OMat, finite-difference Hessian to precondition DFT's relaxation, 9 runs (12 atoms): 8 to 17 s each on 4 vCPUs, summing to 1.8 min.", "VASP, LAK relaxation in a fixed cell for the elastic constants, 9 runs (12 atoms, 150 k-points): from 2.1 min (2 steps) to 10 min (6 steps) on 16 vCPUs, summing to 56 min.", "Together these used 15 vCPU-hours."]}}